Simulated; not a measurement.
{"material": "amorphous SiO₂/largely crystalline HfO₂ with an oxide layer of 50% Mo and 50% Y", "family": "dipole layers between amorphous silica and largely crystalline hafnia", "design": {"dopant": "Y", "codopant": "Mo", "share": 50}, "added_cations_1e14_per_cm2": {"Mo": 3.63, "Y": 3.63}, "method": "Learned potentials made this structure. NEP89 quenched the two films, and PET-MAD relaxed them, and then, with every mass set to 25 u, melted the middle of the stack at 5000 K, held it at 3200 K for 4.5 ps, cooled it to 1400 K in 9 ps and then to 100 K, and relaxed it. r²SCAN at 500 eV (PAW, Γ point, dipole correction) then relaxed it for up to 12 steps, towards 0.12 eV/Å. Atoms tagged 0 stayed where the potentials put them, and those tagged 2 moved as one body. The undoped stacks' and crystalline oxides' values were calculated beforehand in the DFT code, with the same PAW files. A threshold shift is the vacuum step of a blank, which is the same stack with a layer of HfO₂, less this stack's.", "check_against_measurements": "This method missed its check: for six elements, differences between mean shifts were 0.32 V off, where 0.25 was allowed and predicting no change gives 0.44. That supports a large change's direction, and not its size. The other quantities are unchecked. No measured shift was compared for Mo. Measured with Y alone, in other stacks: −0.14 V for 0.1 nm of its oxide, and −0.22 V for 0.7 nm (Zheng et al., IEEE Transactions on Electron Devices, 2022).", "limits": "There is no silicon channel, gate metal or fixed charge, and the layer was put at the interface by hand. The potentials have no explicit long-range electrostatics. PET-MAD's energies favour large dipoles more than r²SCAN's do, so it probably exaggerates differences between layers. The slab's free faces can set its gap. The melt's height is fixed by an assumed volume for each oxide, which the added thickness mostly repeats.", "note": "This is one small glass. Its step scatters from glass to glass by 0.6 to 1.2 V, depending on the layer, so only the mean of many is a prediction. A state's shares are as the DFT code divides it among the atoms, and another division would give other shares.", "zero_of_the_shifts": "The blank only adds HfO₂ to HfO₂, which should shift nothing, yet its vacuum step lies 0.26 ± 0.05 V from that of the stack with no layer, for an unknown cause. So the zero of these shifts is unsure by about that much, and those from the blank were mostly more negative than the measured ones. This layer's mean shift is negative from the blank and positive from the stack with no layer, so the calculation doesn't show which way it moves a threshold.", "threshold_shift_of_all_cells_V": {"mean": -0.226, "standard_error": 0.074, "cells": 128, "mean_from_the_stack_with_no_layer": 0.039}, "r2SCAN": {"vacuum_step_hafnia_less_silica_eV": -2.366, "slab_gap_eV": 1.772, "highest_filled_state_shares": {"O": 0.95, "Si": 0.03, "Hf": 0.0, "Y": 0.02, "Mo": 0.0}, "lowest_empty_state_shares": {"O": 0.38, "Si": 0.0, "Hf": 0.03, "Y": 0.01, "Mo": 0.58}, "threshold_shift_V": 1.45, "largest_force_left_eV_per_angstrom": 0.093, "dopants": {"Mo": {"effective_coordination_number": 4.54, "oxygen_bond_angstrom": 1.823, "share_of_its_oxygens_on_Si": 0.26, "share_of_its_oxygens_on_Hf": 0.42}, "Y": {"effective_coordination_number": 4.68, "oxygen_bond_angstrom": 2.222, "share_of_its_oxygens_on_Si": 0.5, "share_of_its_oxygens_on_Hf": 0.28}}, "Si_O_Si_bridges": 41, "oxygens_on_one_Si": 14, "O_O_bonds": 0}, "structure_from_the_learned_potentials": {"cell_angstrom": [10.5, 10.5, 31.0], "elements": "O O O O O O O O O O Si O O Si O Si O Si Si Si O O Si O Si Si O O O O O O O O O Si Si Si Si O O O O Si Si Si Si O O O O O O Si O Si Si Si O Si Si O O O Si O O O O O O O O O Hf O O Hf O O O O Hf Hf O Hf Hf O O O O O O O Hf Hf Hf O O O Hf O O O O Hf O O O O O Hf Hf O O O O Hf O O O Hf Hf O O Hf Hf O O O Hf O Hf O O Hf Hf O Hf O Hf O O O O O Y Mo O O Mo O Mo O O Y O Y O O O O Mo O O O O Y O O", "tags": "11111101011001100110110011000111111010000000110010101101010001010100000021221212222211112112111112211221111222121222221121212211222221111121221111111111111111111111111111", "positions_angstrom": [[9.512, 5.081, 11.663], [2.893, 6.982, 12.791], [9.344, 9.788, 11.171], [1.183, 0.506, 10.549], [9.167, 6.841, 15.476], [0.164, 3.962, 13.852], [4.453, 9.65, 7.203], [9.418, 7.992, 13.151], [8.537, 1.467, 6.754], [8.424, 7.281, 10.803], [2.943, 5.599, 11.987], [7.376, 3.233, 5.441], [0.946, 4.693, 7.443], [1.538, 9.656, 15.677], [5.748, 0.076, 10.998], [6.876, 3.673, 9.364], [5.668, 2.308, 6.966], [6.446, 10.453, 12.445], [1.494, 2.108, 10.754], [7.638, 4.477, 6.482], [7.423, 4.796, 10.358], [6.979, 2.119, 9.856], [7.037, 1.801, 6.226], [3.736, 7.984, 9.262], [3.709, 2.861, 12.867], [10.343, 10.264, 9.985], [4.227, 7.091, 6.855], [0.634, 2.072, 7.034], [2.06, 8.692, 7.336], [7.227, 9.034, 12.493], [0.618, 8.57, 14.954], [3.744, 5.694, 10.561], [3.626, 4.472, 12.964], [0.254, 2.702, 11.608], [8.692, 9.45, 15.378], [10.15, 5.696, 7.467], [9.562, 8.255, 14.715], [1.544, 3.213, 7.772], [5.978, 0.838, 9.613], [6.539, 0.26, 5.849], [0.088, 8.867, 9.168], [5.784, 6.479, 8.831], [7.687, 3.846, 7.98], [4.573, 2.698, 8.092], [7.993, 0.275, 16.014], [4.708, 6.91, 10.034], [0.469, 8.68, 7.586], [9.09, 5.178, 6.341], [5.325, 7.579, 11.343], [5.279, 3.87, 9.006], [5.31, 10.342, 13.599], [10.352, 9.984, 6.811], [2.899, 2.287, 11.566], [8.613, 8.495, 11.838], [9.738, 0.863, 8.941], [0.22, 4.203, 12.27], [5.798, 6.813, 7.224], [8.759, 5.736, 10.412], [4.536, 1.378, 9.048], [9.944, 0.983, 7.341], [3.575, 8.362, 7.673], [10.438, 0.133, 19.33], [6.461, 5.6, 6.395], [3.193, 6.443, 16.882], [6.073, 9.755, 7.066], [7.499, 1.161, 12.707], [9.519, 5.755, 8.96], [6.605, 8.215, 6.914], [3.15, 3.108, 7.431], [6.627, 10.364, 8.481], [1.504, 2.949, 9.36], [10.481, 7.232, 7.069], [4.715, 1.362, 23.742], [0.364, 4.725, 16.591], [1.212, 8.084, 25.131], [1.21, 9.337, 23.548], [2.174, 0.54, 19.714], [6.461, 5.499, 24.031], [1.575, 8.011, 20.365], [1.215, 6.612, 23.743], [6.461, 4.124, 25.501], [8.208, 9.339, 23.548], [9.962, 5.501, 24.031], [4.714, 2.832, 25.133], [3.755, 3.517, 18.334], [1.341, 3.912, 21.457], [9.258, 1.969, 19.242], [6.504, 5.005, 21.935], [8.212, 6.615, 23.741], [8.313, 1.571, 15.096], [7.718, 3.99, 13.725], [1.215, 4.086, 23.551], [5.884, 2.514, 15.271], [7.395, 8.894, 19.633], [0.01, 6.765, 20.269], [1.1, 9.749, 21.141], [3.87, 1.75, 19.407], [2.964, 1.684, 25.559], [2.962, 4.125, 25.509], [5.345, 7.623, 21.019], [8.356, 4.415, 21.282], [9.957, 1.686, 25.558], [2.964, 6.936, 25.559], [5.367, 5.317, 19.59], [5.404, 2.819, 20.344], [6.648, 0.004, 18.53], [9.733, 8.396, 21.162], [6.462, 9.376, 25.506], [8.212, 1.367, 23.733], [4.712, 6.614, 23.74], [2.917, 5.249, 21.933], [9.96, 0.25, 24.032], [4.65, 4.358, 21.366], [6.461, 6.933, 25.558], [9.962, 6.935, 25.557], [4.718, 9.338, 23.546], [4.709, 4.087, 23.55], [2.962, 0.25, 24.031], [1.227, 5.046, 19.835], [2.935, 2.827, 20.97], [1.211, 1.362, 23.748], [4.755, 9.409, 21.443], [4.714, 8.083, 25.131], [9.987, 2.966, 20.855], [2.962, 9.376, 25.5], [8.212, 2.834, 25.127], [5.956, 3.711, 18.438], [8.347, 6.168, 20.33], [8.212, 4.091, 23.545], [6.467, 1.682, 25.556], [8.211, 8.084, 25.132], [9.96, 4.127, 25.502], [6.464, 0.247, 24.03], [5.504, 7.76, 17.95], [8.481, 4.122, 16.657], [6.62, 6.989, 19.63], [8.31, 9.784, 21.361], [6.424, 10.34, 21.976], [1.212, 2.835, 25.135], [9.961, 0.296, 21.939], [2.963, 5.497, 24.036], [9.957, 9.377, 25.503], [7.84, 0.846, 20.038], [0.377, 2.252, 17.89], [4.899, 10.404, 19.653], [10.127, 5.366, 21.883], [4.374, 0.819, 15.509], [6.824, 2.565, 13.784], [5.314, 7.266, 15.093], [0.872, 0.671, 15.875], [4.935, 6.637, 16.669], [10.258, 6.56, 18.263], [9.187, 5.746, 16.946], [1.483, 5.01, 11.669], [2.953, 10.237, 21.923], [4.516, 8.197, 13.189], [7.874, 3.551, 19.392], [2.049, 4.839, 17.879], [1.419, 9.341, 17.341], [5.676, 1.763, 18.054], [3.001, 1.089, 17.526], [7.725, 6.305, 17.823], [1.275, 0.559, 18.009], [6.466, 10.301, 16.436], [3.304, 2.114, 14.221], [5.365, 2.684, 12.641], [5.606, 5.001, 16.812], [10.175, 2.843, 15.52], [8.466, 0.73, 17.54], [3.039, 9.579, 15.153]]}, "structure_after_r2SCAN": {"cell_angstrom": [10.5, 10.5, 31.0], "elements": "O O O O O O O O O O Si O O Si O Si O Si Si Si O O Si O Si Si O O O O O O O O O Si Si Si Si O O O O Si Si Si Si O O O O O O Si O Si Si Si O Si Si O O O Si O O O O O O O O O Hf O O Hf O O O O Hf Hf O Hf Hf O O O O O O O Hf Hf Hf O O O Hf O O O O Hf O O O O O Hf Hf O O O O Hf O O O Hf Hf O O Hf Hf O O O Hf O Hf O O Hf Hf O Hf O Hf O O O O O Y Mo O O Mo O Mo O O Y O Y O O O O Mo O O O O Y O O", "tags": "11111101011001100110110011000111111010000000110010101101010001010100000021221212222211112112111112211221111222121222221121212211222221111121221111111111111111111111111111", "positions_angstrom": [[9.557, 5.086, 11.618], [3.001, 6.999, 12.832], [9.406, 9.8, 11.167], [1.224, 0.514, 10.544], [9.487, 6.734, 15.35], [0.244, 4.04, 13.806], [4.453, 9.65, 7.203], [9.597, 7.944, 13.049], [8.537, 1.467, 6.754], [8.432, 7.28, 10.784], [3.006, 5.628, 12.011], [7.376, 3.233, 5.441], [0.946, 4.693, 7.443], [1.858, 9.527, 15.505], [5.799, 0.051, 10.993], [6.876, 3.673, 9.364], [5.668, 2.308, 6.966], [6.614, 10.474, 12.379], [1.553, 2.113, 10.75], [7.638, 4.477, 6.482], [7.426, 4.791, 10.368], [6.975, 2.12, 9.854], [7.037, 1.801, 6.226], [3.736, 7.984, 9.262], [3.797, 2.875, 12.856], [10.381, 10.276, 9.968], [4.227, 7.091, 6.855], [0.634, 2.072, 7.034], [2.06, 8.692, 7.336], [7.363, 9.049, 12.506], [0.933, 8.433, 14.803], [3.832, 5.71, 10.606], [3.628, 4.472, 12.993], [0.342, 2.727, 11.631], [9.061, 9.38, 15.294], [10.15, 5.696, 7.467], [9.862, 8.158, 14.601], [1.544, 3.213, 7.772], [5.978, 0.838, 9.613], [6.539, 0.26, 5.849], [0.088, 8.867, 9.168], [5.784, 6.479, 8.831], [7.687, 3.846, 7.98], [4.573, 2.698, 8.092], [8.337, 0.239, 15.821], [4.74, 6.94, 10.029], [0.469, 8.68, 7.586], [9.09, 5.178, 6.341], [5.373, 7.662, 11.3], [5.279, 3.87, 9.006], [5.534, 10.436, 13.575], [10.352, 9.984, 6.811], [2.963, 2.282, 11.572], [8.711, 8.48, 11.804], [9.738, 0.863, 8.941], [0.287, 4.256, 12.224], [5.798, 6.813, 7.224], [8.759, 5.734, 10.396], [4.536, 1.378, 9.048], [9.944, 0.983, 7.341], [3.575, 8.362, 7.673], [10.82, 0.006, 19.067], [6.461, 5.6, 6.395], [3.642, 6.524, 16.745], [6.073, 9.755, 7.066], [7.636, 1.224, 12.52], [9.519, 5.755, 8.96], [6.605, 8.215, 6.914], [3.15, 3.108, 7.431], [6.627, 10.364, 8.481], [1.504, 2.949, 9.36], [10.481, 7.232, 7.069], [5.231, 1.299, 23.525], [0.803, 4.629, 16.435], [1.729, 8.02, 24.915], [1.726, 9.274, 23.332], [2.549, 0.476, 19.551], [6.978, 5.435, 23.814], [2.079, 7.956, 20.141], [1.731, 6.548, 23.527], [6.977, 4.061, 25.285], [8.725, 9.276, 23.332], [10.478, 5.437, 23.815], [5.231, 2.768, 24.916], [4.209, 3.466, 18.098], [1.817, 3.887, 21.226], [9.641, 1.988, 18.974], [7.0, 4.962, 21.715], [8.728, 6.551, 23.525], [8.619, 1.508, 14.864], [7.841, 4.026, 13.616], [1.732, 4.022, 23.335], [6.159, 2.476, 15.219], [7.87, 8.832, 19.434], [0.507, 6.724, 20.048], [1.608, 9.666, 20.976], [4.284, 1.68, 19.21], [3.48, 1.621, 25.342], [3.478, 4.062, 25.293], [5.814, 7.546, 20.795], [8.846, 4.378, 21.068], [10.474, 1.622, 25.342], [3.481, 6.872, 25.343], [5.822, 5.264, 19.364], [5.822, 2.771, 20.135], [7.071, -0.045, 18.35], [10.246, 8.34, 20.977], [6.978, 9.312, 25.29], [8.729, 1.304, 23.516], [5.229, 6.55, 23.523], [3.41, 5.197, 21.722], [10.476, 0.186, 23.816], [5.146, 4.327, 21.134], [6.977, 6.87, 25.342], [10.479, 6.872, 25.341], [5.235, 9.275, 23.33], [5.226, 4.023, 23.334], [3.478, 0.186, 23.815], [1.748, 5.036, 19.607], [3.358, 2.772, 20.733], [1.728, 1.299, 23.532], [5.263, 9.337, 21.233], [5.23, 8.02, 24.914], [10.462, 2.956, 20.572], [3.479, 9.313, 25.284], [8.729, 2.77, 24.911], [6.364, 3.675, 18.178], [8.843, 6.134, 20.145], [8.729, 4.028, 23.329], [6.983, 1.619, 25.339], [8.728, 8.02, 24.916], [10.477, 4.064, 25.286], [6.981, 0.183, 23.814], [6.058, 7.713, 17.715], [8.958, 3.915, 16.575], [7.109, 6.925, 19.412], [8.824, 9.74, 21.128], [6.936, 10.267, 21.761], [1.729, 2.772, 24.919], [10.476, 0.253, 21.72], [3.48, 5.434, 23.819], [10.474, 9.313, 25.287], [8.328, 0.796, 19.831], [0.798, 2.143, 17.679], [5.33, 10.344, 19.463], [10.642, 5.324, 21.671], [4.65, 0.816, 15.423], [6.989, 2.583, 13.663], [5.659, 7.312, 14.864], [1.173, 0.522, 15.742], [5.376, 6.644, 16.441], [10.68, 6.494, 18.052], [9.638, 5.592, 16.779], [1.54, 5.083, 11.639], [3.472, 10.178, 21.716], [4.576, 8.309, 13.132], [8.27, 3.507, 19.229], [2.549, 4.836, 17.643], [1.865, 9.226, 17.164], [6.098, 1.706, 17.9], [3.373, 1.008, 17.386], [8.158, 6.067, 17.689], [1.631, 0.435, 17.838], [6.83, 10.254, 16.283], [3.444, 2.12, 14.229], [5.454, 2.755, 12.619], [6.02, 4.997, 16.543], [10.541, 2.701, 15.354], [8.839, 0.746, 17.324], [3.343, 9.519, 14.935]]}, "run_times": ["melt and quench of 2 cells with the learned potential PET-MAD, 64 runs (170 atoms): 2,051 to 5,493 s each on 4 vCPUs (AMD EPYC, Intel Xeon).", "r²SCAN relaxation, 128 runs (170 atoms): 131 to 1,350 s each on 16 vCPUs (AMD EPYC, Intel Xeon).", "HSE06 single point, 4 runs (170 atoms): 487 to 845 s each on 16 vCPUs (AMD EPYC, Intel Xeon)."]}